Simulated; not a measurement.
{"formula": "MnIn2SeS3", "space_group": "P1", "property": "band gap and magnetic moments under pressure", "method": {"name": "r²SCAN+rVV10, from cells of slightly less and more volume with the shape and atoms relaxed, at 0 K", "program": "dft", "known_error": "In our tests of r²SCAN on nine mostly stiff crystals without moments, the gap's dE/d ln V was on average 1.0 eV from the measured one and its dE/dP 7 meV per GPa, though a soft crystal's error per GPa can be many times that, and those tests say nothing of a magnet's slopes."}, "notes": ["The remaining notes are on the crystal's structure and ground state.", "Without a U, the gap in r²SCAN+rVV10 of a compound with moments on an open d shell can be several times too narrow.", "r²SCAN+rVV10 can choose the wrong magnetic order, or give one to a crystal that really has none."], "caution": "Some of these results are doubtful; see the notes after them.", "structure": {"cell": {"a": 5.595, "b": 5.634, "c": 6.836, "alpha": 113.71, "beta": 113.7, "gamma": 90.39}, "sites": [["Mn", "1a", 0, 0, 0], ["In", "1a", 0.2358, 0.7473, 0.4897], ["In", "1a", 0.4888, 0.5038, 0.9924], ["Se", "1a", 0.6385, 0.1366, 0.7183], ["S", "1a", 0.0934, 0.6168, 0.7373], ["S", "1a", 0.3769, 0.3648, 0.2511], ["S", "1a", 0.8595, 0.8963, 0.2511]], "relaxed_in": "r²SCAN+rVV10", "starting_structure": "a calculated one from the Open Quantum Materials Database"}, "values": {"gap_slope_with_pressure_meV_per_GPa": 10.8, "gap_slope_with_log_volume_eV": -0.38, "least_direct_gap_slope_with_log_volume_eV": -0.38, "log_moment_slope_with_log_volume": 0.04, "hydrostatic_bulk_modulus_GPa": 35.3}, "ground_state": {"method": "r²SCAN+rVV10", "program": "dft", "energy_above_hull_meV_per_atom": 48, "band_gap_eV": 1.7, "magnetic_order": "antiferromagnetic"}, "notes_on_the_results": {"notes": ["With 2% less and more volume (steps of 0.02 in ln V), and the shape and atoms relaxed, in the same magnetic order, the pressure changes by +0.74 and −0.67 GPa, which is a bulk modulus of 35.3 GPa. Each 1% of volume changes a by 0.36%, b by 0.38% and c by 0.25%, and the angles too.", "The r²SCAN+rVV10 gap changes by +5 meV when squeezed and by −10 meV when stretched, so dE/d ln V is −0.38 eV and dE/dP is 10.8 meV per GPa. The two sides differ, so that slope is rough.", "The gap stays direct, so the least direct gap has nearly the same slope.", "The integral of the spin density's size, which is 0.71 μB per atom, changes by −0.08% when squeezed and by +0.08% when stretched, so d ln m/d ln V is 0.04.", "A slope of under 1 eV in the volume is within the method's error, so even its sign is unsure."]}, "run_times": {"this_property": ["r²SCAN+rVV10 relaxation in a fixed cell, 9 runs (14 atoms, 126 k-points, spin-polarised): from 47 s (3 steps) to 77 s (5 steps) on 16 vCPUs (AMD EPYC), summing to 10 min.", "r²SCAN+rVV10 single point with band energies, 3 runs (14 atoms, 126 k-points, spin-polarised): from 32 s (bands at 55 k-points) to 51 s (bands at 58 k-points) on 16 vCPUs (AMD EPYC), summing to 1.9 min.", "Together these used 3.2 vCPU-hours."]}}